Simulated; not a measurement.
{"series": "Guests making the same hops into vacancies of amorphous Ni₆₀Nb₄₀, in which only the guest changes", "guest": "Hf", "host": "amorphous Ni₆₀Nb₄₀", "what": "One Hf atom on a site of Nb or Ni, hopping into a vacancy of that site's element beside it. A real glass needn't diffuse by vacancies, which can close up, above all when it's warm.", "method": "Plane-wave PAW DFT in our DFT code, in neutral cells at the host's own lattice, with a Gaussian smearing of 0.1 eV and no vibrational terms. r²SCAN relaxed the atoms to about 0.025 eV/Å, and ran climbing-image elastic bands to 0.06, at the one k-point (¼, ¼, ¼) and without the program's default test that a top has only one unstable direction. Its energies are single points with a search for lower electronic states, on a shifted 2×2×2 mesh, with a smooth cutoff centred on 510 eV, and are extrapolated to no smearing. PBEsol and RPBE have the same structures, scaled to the host's volume in that functional, with no relaxation or search of their own, so a very low barrier can come out negative. They start from r²SCAN's state, or for a foreign guest from V to Ni afresh, with a moment on it.", "search": "The learned potential PET-MAD-S 1.6 tried 96 random vacancies, each with up to three of its nearest like atoms. 64 stayed open at both ends of a hop with a barrier, and each took its easiest such hop. r²SCAN ran 12 of them for the host's own atom, and these are among those that it confirmed. So they aren't a fair sample of all its sites, and probably favour that atom over a guest. A guest starts from that atom's band. The potential also relaxed three bowed paths for it, and r²SCAN ran the lowest that went another way, if that was about as low. Other neighbours' hops, and the vacancy's way back round the guest, weren't tried.", "definitions": "The substitution energy is that of exchanging a host atom for the guest, with both elements as reservoirs. It and the binding count from any lower state to which the host relaxed once its atom was put back (host_settled_by_eV). A vacancy's formation energy is against its own element too. The binding is positive where the guest makes the vacancy cheaper to form. The barrier is the path's top over its start. The activation over the host's own atom is the guest's barrier, less that atom's on the same hop and less the binding. An element's reference is its crystal, relaxed in each functional: hexagonal close-packed Hf; body-centred cubic Nb; face-centred cubic Ni (μB an atom: 0.7 in r²SCAN, 0.6 in PBEsol, 0.7 in RPBE). A rate is (kT/h) exp(−barrier/kT), with that prefactor assumed, for a guest that is already at the start. It ignores the hop back, and so is no rate of diffusion. Neighbours lie within 0.45 Å of the sum of the two covalent radii. Charges and volumes are Bader's, and are null where the program warned of unstable basins at or beside the guest, and for Be, whose charges proved erratic. Moments are Hirshfeld's, and in a host that is otherwise no magnet a small one on the cell alone may be an artefact. atoms_near lists those within 3.6 Å of the guest, by their x, y and z from it in Å. band is at the one k-point, and gives each image's distance of the guest from its start in Å, and its energy in eV. Of the other bands, an unfinished one was usually stopped as too high, so its top is no saddle, and one to no well ends under 0.05 eV below its top. band's_warnings are the program's own codes. estimated_change_at_a_relaxed_volume_eV comes from the pressures and the bulk modulus, and isn't included in any value.", "lab_check": "This missed its check. In 14 cases in glasses of metals alone, changes between guests in the main method's mean activation over the host's own atom were set against those in measured activation energies of diffusion (Hahn et al., 1987; Dörner and Mehrer, 1991; Sharma et al., 1994; Faupel et al., 2003). They were off by a mean of 0.28 eV, or 99% of their measured size, and 3 of the 6 over 0.3 eV had the right sign. No barrier, binding, substitution energy or vacancy's energy was checked by itself.", "known_errors": "Sites differ, and one guest's barriers in one host scatter by a median 60% of their mean. A missed path leaves a barrier too high. Twice as many bowed paths from another seed moved 48 barriers by a mean of 0.000 eV (0.0% of their mean size). Going from the one k-point to the mesh moved 1309 barriers of voids and vacancies by a mean of 0.05 eV (5% of their mean size), and a 3×3×3 mesh then moved 16 voids' barriers by a mean of 0.02 eV (1% of their mean size). VASP's r²SCAN, on the same structures, differed from 23 barriers by a mean of 0.005 eV (0.5% of their mean size). The test of a top's order left 13 voids' barriers unchanged, 12 of them in metallic glasses. Three more, in trial cells of nitrides, gave no comparison, as the repeat found a lower start. No larger cell was tried.", "the_host": {"cells": "3 periodic cells with no surface, chosen from four or five for a low energy and no strong Bragg peak, though so small a cell can be partly ordered or demixed. Learned potentials quenched them from the melt (NEP89, under 1 GPa, at about 1, 2 and 6 K/ps). The learned PET-MAD-S 1.6 annealed each briefly and kept whichever of 580 or more local disturbances, swaps of unlike atoms among them, lowered it, and r²SCAN relaxed it to about zero stress. Such a glass can still settle further, and a deposited film can be more porous, less pure or crystalline.", "atoms_in_a_cell": {"Nb": 40, "Ni": 60}, "in_r²SCAN_without_spin": {"density_g_cm3": 8.9, "one_cell's_rough_bulk_modulus_GPa": 210, "states_at_the_Fermi_level_per_eV_and_atom": 0.9, "mean_Bader_charges_e": {"Nb": 0.94, "Ni": -0.62}}}, "over_the_hops": {"on_Nb_sites": {"substitution_energy_eV": {"count": 2, "mean": {"r²SCAN": -0.5, "PBEsol": -0.53, "RPBE": -0.51}, "r²SCAN's_range": [-0.6, -0.4], "r²SCAN's_standard_error": 0.1, "methods'_agreement_beyond_0.05_eV": {"on_each_member's_sign": {"agree": 2, "disagree": 0}, "on_each_pair's_order": {"agree": 1, "disagree": 0}}}, "binding_to_the_vacancy_eV": {"count": 2, "mean": {"r²SCAN": 0.12, "PBEsol": 0.13, "RPBE": 0.12}, "r²SCAN's_range": [0.06, 0.18], "r²SCAN's_standard_error": 0.06, "methods'_agreement_beyond_0.05_eV": {"on_each_member's_sign": {"agree": 2, "disagree": 0}, "on_each_pair's_order": {"agree": 1, "disagree": 0}}}, "barrier_eV": {"count": 2, "mean": {"r²SCAN": 0.47, "PBEsol": 0.53, "RPBE": 0.53}, "r²SCAN's_range": [0.4, 0.54], "r²SCAN's_standard_error": 0.07, "methods'_agreement_beyond_0.05_eV": {"on_each_member's_sign": {"agree": 2, "disagree": 0}, "on_each_pair's_order": {"agree": 0, "disagree": 0, "too_close_to_tell": 1}}}, "activation_over_the_host's_own_atom_eV": {"count": 2, "mean": {"r²SCAN": -0.45, "PBEsol": -0.46, "RPBE": -0.43}, "r²SCAN's_range": [-0.61, -0.29], "r²SCAN's_standard_error": 0.16, "methods'_agreement_beyond_0.05_eV": {"on_each_member's_sign": {"agree": 2, "disagree": 0}, "on_each_pair's_order": {"agree": 1, "disagree": 0}}}}, "on_Ni_sites": {"substitution_energy_eV": {"count": 2, "mean": {"r²SCAN": 0.93, "PBEsol": 0.96, "RPBE": 0.91}, "r²SCAN's_range": [0.93, 0.93], "r²SCAN's_standard_error": 0.0, "methods'_agreement_beyond_0.05_eV": {"on_each_member's_sign": {"agree": 2, "disagree": 0}, "on_each_pair's_order": {"agree": 0, "disagree": 0, "too_close_to_tell": 1}}}, "binding_to_the_vacancy_eV": null, "barrier_eV": null, "activation_over_the_host's_own_atom_eV": null}}, "hops": [{"hop": 1, "cell": 1, "between_sites_of": "Nb", "barrier_eV": {"r²SCAN": 0.4, "PBEsol": 0.47, "RPBE": 0.51}, "end_over_start_eV": {"r²SCAN": -0.55, "PBEsol": -0.47, "RPBE": -0.31}, "substitution_energy_eV": {"r²SCAN": -0.4, "PBEsol": -0.43, "RPBE": -0.41}, "binding_to_the_vacancy_eV": {"r²SCAN": 0.18, "PBEsol": 0.19, "RPBE": 0.19}, "activation_over_the_host's_own_atom_eV": {"r²SCAN": -0.61, "PBEsol": -0.61, "RPBE": -0.58}, "barrier_of_the_host's_own_atom_eV": {"r²SCAN": 0.83, "PBEsol": 0.89, "RPBE": 0.91}, "vacancy's_formation_energy_with_no_guest_eV": {"r²SCAN": 2.83, "PBEsol": 2.92, "RPBE": 2.54}, "log10_of_the_hop's_rate_per_s": {"100 °C": {"r²SCAN": 7.5, "PBEsol": 6.5, "RPBE": 6.0, "spread": 1.5}, "400 °C": {"r²SCAN": 10.1, "PBEsol": 9.6, "RPBE": 9.3, "spread": 0.8}}, "in_r²SCAN": {"with_no_vacancy": {"distance_from_the_site_Å": 0.1, "neighbours": {"Nb": {"count": 8, "shortest_Å": 2.92, "mean_Å": 3.05}, "Ni": {"count": 8, "shortest_Å": 2.71, "mean_Å": 2.94}}, "charge_e": 1.3, "volume_Å³": 14.6, "moment_μB": 0.0}, "at_the_start": {"neighbours": {"Nb": {"count": 7, "shortest_Å": 2.88, "mean_Å": 3.09}, "Ni": {"count": 8, "shortest_Å": 2.7, "mean_Å": 2.89}}, "charge_e": 1.38, "volume_Å³": 14.8, "moment_μB": 0.0, "atoms_near": "Ni 2.00 -0.70 1.67; Ni 1.27 -2.45 -0.01; Ni 2.10 1.74 -0.61; Ni 0.37 -1.76 -2.18; Ni -2.04 1.61 -1.11; Ni -1.76 -0.62 -2.15; Nb 0.31 0.94 -2.70; Nb -0.41 -2.23 1.90; Nb 1.39 1.97 1.84; Ni 0.19 0.25 3.06; Nb -3.05 -0.49 0.17; Nb -1.89 2.02 1.54; Nb -1.42 -2.80 -0.71; Ni -2.00 -0.35 2.58; Nb -0.33 3.26 -0.13"}, "at_the_top": {"neighbours": {"Nb": {"count": 7, "shortest_Å": 2.82, "mean_Å": 3.4}, "Ni": {"count": 7, "shortest_Å": 2.53, "mean_Å": 2.92}}, "charge_e": 1.42, "volume_Å³": 16.2, "moment_μB": 0.0, "atoms_near": "Ni 0.96 -0.76 2.22; Ni 0.27 -2.54 0.47; Ni 1.31 2.24 -0.34; Ni -0.66 -1.82 -1.80; Nb -0.92 1.03 -2.46; Nb 0.40 1.98 2.25; Ni 1.58 -2.48 -1.56; Ni 2.65 -1.85 0.90; Ni 1.68 1.29 -2.61; Nb -1.39 -2.01 2.36; Ni -2.80 -0.63 -1.90; Nb -1.33 3.22 0.25; Ni -3.01 1.67 -0.84"}, "moving_most_across_the_top": "the guest", "at_the_end": {"neighbours": {"Nb": {"count": 4, "shortest_Å": 3.0, "mean_Å": 3.16}, "Ni": {"count": 10, "shortest_Å": 2.6, "mean_Å": 2.78}}, "charge_e": 1.49, "volume_Å³": 14.4, "moment_μB": 0.0}, "jump_Å": 2.58, "neighbours_left_behind": 9, "other_atoms_that_moved_over_1_Å": [], "band": [[0.0, 0.0], [0.1, 0.04], [0.2, 0.12], [0.5, 0.23], [1.1, 0.37], [1.6, 0.12], [2.2, -0.32], [2.4, -0.39], [2.5, -0.51], [2.6, -0.57]], "moved_with_spin": false, "rise_in_the_cell's_pressure_from_start_to_top_GPa": 0.21, "estimated_change_at_a_relaxed_volume_eV": {"barrier": 0.01}}}, {"hop": 2, "cell": 1, "between_sites_of": "Nb", "barrier_eV": {"r²SCAN": 0.54, "PBEsol": 0.59, "RPBE": 0.55}, "end_over_start_eV": {"r²SCAN": -0.04, "PBEsol": 0.04, "RPBE": 0.0}, "substitution_energy_eV": {"r²SCAN": -0.6, "PBEsol": -0.62, "RPBE": -0.6}, "binding_to_the_vacancy_eV": {"r²SCAN": 0.06, "PBEsol": 0.06, "RPBE": 0.06}, "activation_over_the_host's_own_atom_eV": {"r²SCAN": -0.29, "PBEsol": -0.31, "RPBE": -0.28}, "barrier_of_the_host's_own_atom_eV": {"r²SCAN": 0.77, "PBEsol": 0.83, "RPBE": 0.78}, "vacancy's_formation_energy_with_no_guest_eV": {"r²SCAN": 2.2, "PBEsol": 2.27, "RPBE": 2.02}, "log10_of_the_hop's_rate_per_s": {"100 °C": {"r²SCAN": 5.6, "PBEsol": 5.0, "RPBE": 5.4, "spread": 0.6}, "400 °C": {"r²SCAN": 9.1, "PBEsol": 8.8, "RPBE": 9.0, "spread": 0.3}}, "in_r²SCAN": {"with_no_vacancy": {"distance_from_the_site_Å": 0.0, "neighbours": {"Nb": {"count": 5, "shortest_Å": 2.84, "mean_Å": 3.07}, "Ni": {"count": 11, "shortest_Å": 2.51, "mean_Å": 2.82}}, "charge_e": 1.5, "volume_Å³": 13.2, "moment_μB": 0.0}, "at_the_start": {"neighbours": {"Nb": {"count": 4, "shortest_Å": 2.8, "mean_Å": 3.11}, "Ni": {"count": 11, "shortest_Å": 2.51, "mean_Å": 2.8}}, "charge_e": 1.53, "volume_Å³": 13.5, "moment_μB": 0.0, "atoms_near": "Ni 0.38 -1.99 -1.48; Ni 1.74 0.29 -1.84; Ni -0.84 -0.40 2.51; Ni 1.55 -0.20 2.21; Ni 2.21 -1.67 -0.09; Nb -2.73 0.16 0.61; Ni -2.01 -1.36 -1.42; Ni 1.03 2.65 0.02; Ni -1.40 2.52 -0.13; Ni -0.38 -0.07 -2.91; Ni -1.64 -2.19 1.11; Nb -0.43 2.18 2.13; Nb 3.03 0.69 0.39; Ni -2.21 1.13 -1.94; Nb 0.28 2.45 -2.39"}, "at_the_top": {"neighbours": {"Nb": {"count": 4, "shortest_Å": 3.06, "mean_Å": 3.26}, "Ni": {"count": 9, "shortest_Å": 2.45, "mean_Å": 2.81}}, "charge_e": 1.56, "volume_Å³": 14.6, "moment_μB": 0.0, "atoms_near": "Ni 2.07 -0.87 -0.97; Ni 0.04 -0.96 -2.25; Ni -1.13 0.40 2.16; Ni 1.30 1.07 1.99; Ni -2.11 -1.37 0.74; Ni 1.29 1.21 -2.33; Ni -2.30 -0.37 -1.98; Nb -2.87 1.07 0.03; Nb 2.67 1.63 -0.22; Ni 0.67 -3.12 -0.77; Nb -0.64 2.92 1.45; Ni 3.18 -0.54 1.13; Nb -1.69 -2.77 -1.31"}, "moving_most_across_the_top": "the guest", "at_the_end": {"neighbours": {"Nb": {"count": 6, "shortest_Å": 3.09, "mean_Å": 3.35}, "Ni": {"count": 9, "shortest_Å": 2.44, "mean_Å": 2.7}}, "charge_e": 1.56, "volume_Å³": 13.7, "moment_μB": 0.0}, "jump_Å": 2.45, "neighbours_left_behind": 8, "other_atoms_that_moved_over_1_Å": [], "band": [[0.0, 0.0], [0.2, 0.1], [0.6, 0.35], [1.2, 0.56], [1.7, 0.37], [2.2, 0.08], [2.5, -0.03]], "moved_with_spin": false, "rise_in_the_cell's_pressure_from_start_to_top_GPa": 0.48, "estimated_change_at_a_relaxed_volume_eV": {"barrier": 0.02}}}, {"hop": 3, "cell": 2, "between_sites_of": "Ni", "no_barrier": "From both sites the guest relaxed to within 1 Å of one place, so it makes no hop between them.", "no_binding": "The guest's places with and without the vacancy are 2.6 Å apart, so the difference between two sites would count as binding.", "doubts": ["At the start, the guest lies over 1 Å from its place in the hop of the host's own atom."], "substitution_energy_eV": {"r²SCAN": 0.93, "PBEsol": 0.97, "RPBE": 0.87}, "barrier_of_the_host's_own_atom_eV": {"r²SCAN": 0.36, "PBEsol": 0.36, "RPBE": 0.3}, "vacancy's_formation_energy_with_no_guest_eV": {"r²SCAN": 2.02, "PBEsol": 2.16, "RPBE": 1.91}, "in_r²SCAN": {"with_no_vacancy": {"distance_from_the_site_Å": 0.2, "neighbours": {"Nb": {"count": 6, "shortest_Å": 2.74, "mean_Å": 2.94}, "Ni": {"count": 7, "shortest_Å": 2.48, "mean_Å": 2.77}}, "charge_e": 1.06, "volume_Å³": 14.4, "moment_μB": 0.0}, "at_the_start": {"neighbours": {"Nb": {"count": 6, "shortest_Å": 2.91, "mean_Å": 3.01}, "Ni": {"count": 7, "shortest_Å": 2.46, "mean_Å": 2.59}}, "charge_e": 1.22, "volume_Å³": 13.3, "moment_μB": 0.0, "atoms_near": "Ni 2.31 0.31 0.78; Ni -1.59 1.88 -0.59; Ni 0.27 2.41 0.85; Ni -0.39 -1.76 -1.88; Ni 0.70 -1.22 2.20; Ni -0.80 -2.47 0.43; Ni 1.05 2.05 -1.41; Nb -1.87 0.51 2.17; Nb -2.77 -0.73 -0.54; Nb 1.83 -2.28 -0.07; Nb 2.07 -0.34 -2.10; Nb -0.69 0.80 -2.84; Nb 0.55 1.17 3.03"}}}, {"hop": 4, "cell": 3, "between_sites_of": "Ni", "no_barrier": "From both sites the guest relaxed to within 1 Å of one place, so it makes no hop between them.", "no_binding": "The guest's places with and without the vacancy are 2.5 Å apart, so the difference between two sites would count as binding.", "doubts": ["At the start, the guest lies over 1 Å from its place in the hop of the host's own atom."], "substitution_energy_eV": {"r²SCAN": 0.93, "PBEsol": 0.94, "RPBE": 0.95}, "barrier_of_the_host's_own_atom_eV": {"r²SCAN": 0.3, "PBEsol": 0.25, "RPBE": 0.17}, "vacancy's_formation_energy_with_no_guest_eV": {"r²SCAN": 1.45, "PBEsol": 1.59, "RPBE": 1.39}, "in_r²SCAN": {"with_no_vacancy": {"distance_from_the_site_Å": 0.5, "neighbours": {"Nb": {"count": 9, "shortest_Å": 2.72, "mean_Å": 3.11}, "Ni": {"count": 5, "shortest_Å": 2.48, "mean_Å": 2.64}}, "charge_e": 1.14, "volume_Å³": 14.2, "moment_μB": 0.0}, "at_the_start": {"neighbours": {"Nb": {"count": 6, "shortest_Å": 2.71, "mean_Å": 3.21}, "Ni": {"count": 7, "shortest_Å": 2.45, "mean_Å": 2.7}}, "charge_e": 1.22, "volume_Å³": 14.3, "moment_μB": 0.0, "cell's_moment_μB": 2.3, "atoms_near": "Ni -1.16 1.35 -1.68; Ni -0.84 -1.25 -1.97; Ni 0.73 -2.10 1.40; Ni -2.54 -0.80 -0.10; Ni -0.31 1.75 1.98; Nb 1.98 0.43 1.81; Nb 1.50 0.16 -2.29; Ni -2.31 1.55 0.70; Nb -1.18 -0.68 2.63; Ni 2.20 2.22 -0.16; Nb -1.15 -2.95 -0.02"}}}], "run_times": ["r²SCAN relaxations and elastic bands in our DFT code, for a hop into a vacancy, 4 runs (99 atoms): 28 to 43 s each on one H200.", "searches for lower electronic states, and single points in r²SCAN, PBEsol and RPBE, in our DFT code, 7 runs (99 to 100 atoms): 40 to 126 s each on one H200.", "a search for paths on the learned potential PET-MAD-S 1.6, 4 runs (99 atoms): 94 to 978 s each on 4 vCPUs (AMD EPYC, Intel Xeon).", "r²SCAN relaxations and elastic bands in our DFT code, for a hop into a vacancy, 4 runs (99 atoms): 17 to 25 s each on one H100.", "searches for lower electronic states, and single points in r²SCAN, PBEsol and RPBE, in our DFT code, 8 runs (99 to 100 atoms): 42 to 120 s each on one H100.", "r²SCAN relaxations in our DFT code, of a guest on the host's site, 4 runs (100 atoms): 161 to 345 s each on 8 vCPUs (AMD EPYC 9755).", "r²SCAN relaxation of an element's crystal in our DFT code, 3 runs (1 to 2 atoms): 7 to 15 s each on 8 vCPUs (AMD EPYC).", "PBEsol relaxation of an element's crystal in our DFT code, 3 runs (1 to 2 atoms): 7 to 10 s each on 8 vCPUs (AMD EPYC).", "RPBE relaxation of an element's crystal in our DFT code, 3 runs (1 to 2 atoms): 6 to 11 s each on 8 vCPUs (AMD EPYC)."]}